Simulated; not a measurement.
{"defect": "a vacancy of O", "place": "4.5 Å from the electrode's outer plane at interface 1, in the monoclinic HfO₂", "stack": "monoclinic HfO₂(001) between TiN(111) electrodes", "series": ["A vacancy of O (3-fold in the interior), in a stack of monoclinic HfO₂(001) between TiN(111) electrodes, by its depth"], "model": "The clean cell has 356 atoms and an area of 159 Å², with sides of 15.3 and 10.4 Å. It repeats the electrode and the oxide with no vacuum, so it's a shorted capacitor with two interfaces, whose outer planes of metal are 18.3 Å apart. The electrode is 7 atomic planes of rock-salt TiN(111), ending in Ti. It's strained by +2.5% and 0.0% in the plane, to fit the oxide, which has r²SCAN's lattice. The oxide has its exact formula, with no further oxygen for the electrode. From interface 1 to 2, its planes of 12 cations have 12, 24, 24, 24, 24, 24 and 12 O atoms before, between and after them. The learned potential PET-MAD annealed its faces from 2200 K, with springs that kept the electrode whole and the layers from mixing. r²SCAN took the lowest of 3 such stacks, tried 28 local disturbances on it (none of the last round lowered it by over 0.06 eV), and relaxed its atoms and period. It is one model, and a real interface has many structures.", "method": "Plane-wave PAW DFT, with waves that fade out about a cutoff of 510 eV and end at 561, a shifted 2×2×1 k-mesh and 0.2 eV of Gaussian smearing, extrapolated to none. The meta-GGA r²SCAN and the screened hybrid HSE06 each relaxed all the atoms, and the meta-GGA LAK is a single point on r²SCAN's structures. Each functional's last run had a search for lower electronic states, and a free spin unless a note says otherwise. A hybrid gives the oxide the widest gap of these, and is the least suited to the metal. The learned potential PET-MAD relaxed 8 starts at this site. r²SCAN relaxed 1 of the resulting forms and the unrelaxed site, and then the lowest with its ions moved as for a higher and a lower charge. HSE06 began from r²SCAN's lowest, from any near rival of another charge, from the unrelaxed site, and with those moves if a level lay near the Fermi level. Before r²SCAN's lowest form was chosen, another learned potential relaxed 64 distortions of the best so far, which gave no new form to try. The lattice is the clean stack's. Every formation energy includes r²SCAN's step to a 4×4×1 mesh, which is +0.01 eV. The oxide's band edges are its bulk's in the same functional, lined up by the potential at its inner atoms. The cell is neutral, so any charge on the defect comes from the electrodes, whose Fermi level sets it. Every value is for this cell's 6.3 × 10¹³ defects per cm², with no correction to a lone defect. Inside the oxide that density favours smaller charges, lowers a positive defect's levels and raises a negative one's. No value has vibrations or temperature.", "known_errors": "Against 10 measured barriers for electrons, in stacks with stoichiometric interfaces, HSE06 was 1.34 eV off on average (42% of their size), mostly too low. That failed our check, as it did no better between like cases than predicting no change. Against 8 measured barriers for electrons, in stacks with oxidised interfaces, HSE06 was 0.80 eV off on average (25% of their size), mostly too low. That failed our check, as it did no better between like cases than predicting no change. A defect's shift of the barrier had the measured sign in 9 of 9 cases in HSE06, as a median over sites, though 7 of those medians were under 0.1 eV. No formation energy or size of a shift was checked. Where this model's barriers differ from a real gate's, a defect inside the oxide can take another charge there, and its energy differs by about its charge times that. In r²SCAN, doubling the cell's area (at one k-point) lowered the formation energies of charged defects inside the oxide by 0.07 to 0.21 eV in HfO₂ (four cases, averaging 3.5% of their mean size) and by 0.4 to 0.5 eV in SiO₂ (three, 23%). It moved two in amorphous Al₂O₃ by −0.1 and +0.7 eV, the second of which had rebuilt the small cell's glass, and two at an interface by up to 0.06 eV. A harder search, from other random starts, agreed within 0.02 eV in 22 of 23 sampled cases, and lowered one O vacancy in a glass by 1.4 eV (23%). Both used only PET-MAD. Further starts from another learned potential lowered 5 of 50 cases by over 0.1 eV, by a median of 0.4 eV (19%) and up to 4.8, and the method says whether this case had those. No search annealed, so a lower form can still be missed, above all in a glass.", "notes": ["HSE06 gave no result. It ran out of memory or crashed, on the largest machine too."], "conventions": "A formation energy exchanges atoms with O₂ molecules. Edges and peaks count from the Fermi level, and the near atoms' places from the defect, with z rising through the oxide from interface 1 to 2. The barrier runs from the Fermi level to the oxide's conduction edge, and HSE06's is for its own relaxed stack. The bands' shift fades towards a far electrode because the two are shorted. The barrier's shift follows that of the bands back to the nearer interface, and a positive one raises the electrode's effective work function. A peak is one in the density of Kohn–Sham states on the oxide's atoms near the defect, between −5 and +2.8 eV, and isn't a charge transition level. An orbital of both spins that lay wholly on those atoms would count as two states. The energy of moving this site's O atom elsewhere is the vacancy's formation energy plus that of the O in its new place, in a separate cell with r²SCAN's structure, so the two don't interact. A negative scavenging energy means that the electrode's interior would take it. An O that is added at the interface often takes another's site and pushes that one along it or into the oxide, so its energy depends on this model's structure.", "the_site_in_the_clean_stack_in_r²SCAN": [{"atom": "O187", "bonds_angstrom": ["Hf 2.07", "Hf 2.07", "Hf 2.15"], "bader_charge": -1.36}], "formation_energy_eV": {"LAK": 6.69, "r²SCAN": 6.76}, "scavenging_energies_eV": {"on an inner site of the electrode's N, which is pushed towards the interface or into it": {"LAK": 6.81, "r²SCAN": 6.68}, "in a vacancy of N that the electrode already has": {"LAK": 1.99, "r²SCAN": 1.92}}, "moving_its_O_to_the_nearer_interface_eV": {"LAK": 1.53, "r²SCAN": 1.41}, "electron_barrier_of_the_clean_interface_eV": {"LAK": 0.58, "r²SCAN": 0.5}, "shift_of_that_barrier_eV": {"LAK": -0.03, "r²SCAN": -0.03}, "agreement_of_the_functionals": {"formation_energy": "the same sign in all, with a spread of 0.07 eV, or 1% of its mean size", "shift_of_the_barrier": "the same sign in all, with a spread of 0.00 eV"}, "relaxed_structure": {"r²SCAN": {"bonds_angstrom": {"Hf197": {"O205": 2.05, "O223": 2.09, "O179": 2.12, "O209": 2.16, "O173": 2.2, "O215": 2.32}, "Hf194": {"O206": 2.03, "O211": 2.13, "O182": 2.16, "O170": 2.16, "O175": 2.19, "O218": 2.3}, "Hf163": {"O151": 2.05, "O170": 2.05, "O173": 2.09, "O180": 2.19, "O144": 2.22}}, "distances_across_the_vacancy_angstrom": {"Hf194–Hf163": {"now": 3.35, "clean": 3.38}, "Hf197–Hf163": {"now": 3.45, "clean": 3.5}, "Hf197–Hf194": {"now": 3.81, "clean": 3.84}}, "largest_move_of_a_host_atom_angstrom": {"within 5 Å": 0.15, "beyond": 0.04}, "near_atoms_angstrom": {"Hf197": [1.25, -1.3, 0.96], "Hf194": [-1.57, 1.23, 0.54], "Hf163": [0.95, 0.95, -1.65], "O173": [2.33, -0.24, -0.63], "O170": [-0.73, 2.07, -1.26], "O223": [0.42, -0.52, 2.71], "O175": [-2.76, -0.21, -0.61], "O205": [-0.37, -2.51, 1.32], "O206": [-0.35, 2.63, 1.35], "O211": [-2.28, -0.23, 1.92], "O151": [-0.08, -0.06, -3.11], "O180": [1.98, 2.4, -0.36], "Hf157": [-1.96, -1.7, -1.92], "O169": [-0.7, -3.1, -1.29], "O179": [1.98, -2.79, -0.35], "O209": [2.83, -0.24, 1.97], "Hf192": [3.52, 1.26, 0.63], "O182": [-3.14, 2.36, -0.41], "O218": [-2.73, 2.32, 2.2], "O144": [1.59, 2.54, -3.05], "O215": [2.38, -2.88, 2.23]}}}, "electrons": {"LAK": {"oxide_edges_nearest_the_defect_in_the_clean_stack_eV": {"valence": -4.14, "conduction": 0.66}, "those_edges_as_the_layer_of_defects_shifts_them_eV": {"valence": -4.16, "conduction": 0.65}, "peaks_that_it_adds_in_that_gap": [{"eV": -1.52, "state": "filled", "states_on_the_near_atoms": 1.5, "mostly_on": ["Hf194", "Hf197", "Hf163"]}], "bader_electrons_gained_by_the_electrode": 0.03, "bader_charges": {"Hf197": 2.41, "Hf194": 2.35, "Hf163": 2.06}, "their_changes_from_the_clean_stack": {"Hf197": -0.37, "Hf194": -0.43, "Hf163": -0.52}, "spin_on_the_near_atoms_muB": 0.0, "shift_of_the_oxide's_bands_eV_by_distance_from_that_interface": {"4 Å": -0.01, "7 Å": -0.01, "10 Å": -0.01, "12 Å": -0.01, "15 Å": 0.0}}, "r²SCAN": {"oxide_edges_nearest_the_defect_in_the_clean_stack_eV": {"valence": -4.01, "conduction": 0.57}, "those_edges_as_the_layer_of_defects_shifts_them_eV": {"valence": -4.03, "conduction": 0.55}, "peaks_that_it_adds_in_that_gap": [{"eV": -1.38, "state": "filled", "states_on_the_near_atoms": 1.5, "mostly_on": ["Hf194", "Hf197", "Hf163"]}], "bader_electrons_gained_by_the_electrode": 0.03, "bader_charges": {"Hf197": 2.36, "Hf194": 2.32, "Hf163": 2.03}, "their_changes_from_the_clean_stack": {"Hf197": -0.37, "Hf194": -0.41, "Hf163": -0.48}, "spin_on_the_near_atoms_muB": 0.0, "shift_of_the_oxide's_bands_eV_by_distance_from_that_interface": {"4 Å": -0.01, "7 Å": -0.01, "10 Å": -0.01, "12 Å": -0.01, "15 Å": 0.0}}}, "run_times": ["search of the defect's forms with the learned potential PET-MAD, 5 runs (355 to 357 atoms): 167 to 572 s each on 16 vCPUs (AMD EPYC).", "relaxation with r²SCAN, 22 runs (355 to 357 atoms): 173 to 5,204 s each on 32 vCPUs (AMD EPYC, Intel Xeon).", "single point with r²SCAN, 6 runs (355 to 357 atoms): 1,857 to 3,503 s each on 32 vCPUs (AMD EPYC, Intel Xeon).", "relaxations with a learned potential, and not DFT, 5 runs (355 to 357 atoms): 9 to 16 s each on one shared H100.", "single point with r²SCAN, 4 runs (355 to 357 atoms): 122 to 140 s each on one H200.", "single point with HSE06, 6 runs (355 to 357 atoms): 1,436 to 3,213 s each on one H200.", "relaxation with HSE06 (356 atoms): 470 s on one H200.", "relaxation with HSE06, 3 runs (355 atoms): 395 to 707 s each on one H100.", "single point with HSE06, with no result as it ran out of memory: 1,052 s on one H100.", "run in the DFT code that needed a larger machine, 2 runs (355 to 356 atoms): 721 to 17,827 s each on 60 vCPUs (Intel Xeon).", "single point with LAK, 6 runs (355 to 357 atoms): 3,056 to 7,056 s each on 32 vCPUs (AMD EPYC, Intel Xeon).", "survey of an interstitial's places with the learned potential PET-MAD, 2 runs (357 atoms): 228 to 488 s each on 16 vCPUs (AMD EPYC).", "single point with PBEsol, 5 runs (355 to 357 atoms): 675 to 1,166 s each on 32 vCPUs (AMD EPYC, Intel Xeon).", "single point with r²SCAN, 2 runs (355 to 357 atoms): 113 to 131 s each on one H100."]}